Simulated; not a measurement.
{"material": "amorphous SiO₂/largely crystalline HfO₂ with an oxide layer of 50% Al and 50% Na", "family": "dipole layers between amorphous silica and largely crystalline hafnia", "design": {"dopant": "Na", "codopant": "Al", "share": 50}, "added_cations_1e14_per_cm2": {"Al": 3.63, "Na": 3.63}, "method": "Learned potentials made this structure. NEP89 quenched the two films, and PET-MAD relaxed them, and then, with every mass set to 25 u, melted the middle of the stack at 5000 K, held it at 3200 K for 4.5 ps, cooled it to 1400 K in 9 ps and then to 100 K, and relaxed it. r²SCAN at 500 eV (PAW, Γ point, dipole correction) then relaxed it for up to 12 steps, towards 0.12 eV/Å. Atoms tagged 0 stayed where the potentials put them, and those tagged 2 moved as one body. The undoped stacks' and crystalline oxides' values were calculated beforehand in the DFT code, with the same PAW files. A threshold shift is the vacuum step of a blank, which is the same stack with a layer of HfO₂, less this stack's.", "check_against_measurements": "This method missed its check: for six elements, differences between mean shifts were 0.32 V off, where 0.25 was allowed and predicting no change gives 0.44. That supports a large change's direction, and not its size. The other quantities are unchecked. Measured with Al alone, in other stacks: +40 mV for each 10¹⁴/cm² (Suarez-Segovia et al., IEEE Electron Device Letters), and +0.12 V for 0.56 nm of its oxide (Zheng et al., IEEE Transactions on Electron Devices, 2022). No measured shift was compared for Na.", "limits": "There is no silicon channel, gate metal or fixed charge, and the layer was put at the interface by hand. The potentials have no explicit long-range electrostatics. PET-MAD's energies favour large dipoles more than r²SCAN's do, so it probably exaggerates differences between layers. The slab's free faces can set its gap. The melt's height is fixed by an assumed volume for each oxide, which the added thickness mostly repeats.", "note": "This is one small glass. Its step scatters from glass to glass by 0.6 to 1.2 V, depending on the layer, so only the mean of many is a prediction. A state's shares are as the DFT code divides it among the atoms, and another division would give other shares.", "zero_of_the_shifts": "The blank only adds HfO₂ to HfO₂, which should shift nothing, yet its vacuum step lies 0.26 ± 0.05 V from that of the stack with no layer, for an unknown cause. So the zero of these shifts is unsure by about that much, and those from the blank were mostly more negative than the measured ones.", "threshold_shift_of_all_cells_V": {"mean": -0.811, "standard_error": 0.077, "cells": 125, "mean_from_the_stack_with_no_layer": -0.545}, "r2SCAN": {"vacuum_step_hafnia_less_silica_eV": -0.437, "slab_gap_eV": 4.256, "highest_filled_state_shares": {"Si": 0.0, "O": 0.95, "Hf": 0.05, "Al": 0.0, "Na": 0.0}, "lowest_empty_state_shares": {"Si": 0.01, "O": 0.5, "Hf": 0.48, "Al": 0.01, "Na": 0.01}, "threshold_shift_V": -1.429, "largest_force_left_eV_per_angstrom": 0.12, "dopants": {"Al": {"effective_coordination_number": 3.93, "oxygen_bond_angstrom": 1.773, "share_of_its_oxygens_on_Si": 0.31, "share_of_its_oxygens_on_Hf": 0.62}, "Na": {"effective_coordination_number": 3.77, "oxygen_bond_angstrom": 2.434, "share_of_its_oxygens_on_Si": 0.47, "share_of_its_oxygens_on_Hf": 0.73}}, "Si_O_Si_bridges": 41, "oxygens_on_one_Si": 14, "O_O_bonds": 0}, "structure_from_the_learned_potentials": {"cell_angstrom": [10.5, 10.5, 29.0], "elements": "Si O O O O Si O Si O O O O O O O O Si O O O O Si Si O Si Si Si Si O O O O O O O O O Si O O O Si Si O O O Si O Si Si Si Si O O Si O O O O O O O Si Si O O Si Si O Si O O O O O O O Hf O O O O O O Hf Hf Hf Hf Hf Hf Hf O O Hf Hf Hf Hf Hf Hf Hf Hf Hf Hf O O O O O Hf O O O Hf O O Hf O O O O O O O O O O O O O Hf O O Hf O O O O O Hf O O O O O Al Al Al Na Na O Al O O Na O Na O O O O", "tags": "0000011001100101111111111000100010000001101111100111010010010100111111102211121211121211122221211111122122122111212211122212221222112222111221121111111111111111", "positions_angstrom": [[9.438, 1.567, 7.636], [3.667, 6.087, 7.795], [10.252, 8.343, 6.015], [7.912, 2.169, 7.788], [0.241, 3.894, 8.917], [9.034, 7.498, 12.874], [7.762, 1.448, 18.746], [0.986, 3.529, 7.543], [6.335, 0.138, 7.55], [5.485, 5.604, 11.997], [5.668, 0.54, 11.762], [3.45, 8.221, 9.318], [4.907, 9.695, 5.658], [1.49, 2.186, 10.94], [9.073, 8.654, 8.514], [0.687, 3.904, 12.831], [0.844, 5.488, 12.525], [6.774, 2.918, 11.562], [0.799, 5.564, 10.897], [7.853, 0.826, 10.307], [4.329, 7.318, 13.705], [6.084, 6.853, 11.112], [8.334, 3.283, 12.056], [2.163, 6.06, 13.203], [10.121, 4.947, 9.963], [6.342, 1.71, 7.905], [2.511, 9.424, 8.728], [1.383, 8.343, 6.218], [8.984, 8.309, 14.28], [2.467, 2.821, 7.666], [5.47, 8.047, 7.598], [5.261, 2.635, 7.089], [8.953, 1.82, 12.415], [9.355, 0.16, 6.855], [1.267, 4.969, 6.869], [10.402, 2.577, 6.78], [9.43, 6.233, 9.255], [3.481, 10.419, 6.07], [10.253, 1.352, 9.029], [1.895, 10.367, 9.838], [5.158, 6.364, 9.786], [2.72, 5.62, 6.548], [5.01, 8.41, 14.625], [9.03, 4.098, 10.838], [5.703, 1.944, 9.407], [5.641, 8.378, 11.559], [1.82, 2.776, 12.459], [7.583, 8.795, 6.27], [6.082, 9.27, 6.735], [6.467, 1.546, 10.757], [6.288, 9.617, 12.334], [8.854, 7.623, 9.807], [2.229, 6.995, 5.785], [10.307, 0.029, 11.223], [9.071, 9.065, 6.926], [2.196, 9.582, 5.5], [1.522, 1.56, 13.456], [1.453, 8.596, 7.824], [3.56, 4.339, 5.882], [7.33, 7.269, 10.125], [3.37, 10.364, 7.71], [9.474, 7.956, 11.313], [4.518, 7.212, 8.607], [3.714, 2.834, 6.569], [7.914, 9.8, 12.286], [8.264, 4.041, 13.419], [8.815, 0.445, 11.584], [9.259, 2.009, 18.308], [3.82, 9.369, 15.113], [0.752, 0.925, 10.243], [3.29, 3.533, 12.551], [3.457, 1.497, 5.639], [0.269, 9.95, 21.474], [3.774, 2.176, 21.682], [10.13, 6.315, 13.207], [5.991, 9.507, 13.897], [2.074, 5.841, 18.955], [7.272, 0.704, 23.063], [10.055, 5.138, 17.473], [7.268, 9.95, 21.476], [5.467, 0.766, 19.357], [5.651, 8.633, 19.876], [1.431, 3.344, 15.952], [5.52, 7.11, 23.494], [0.274, 4.785, 19.286], [3.772, 0.702, 23.061], [5.972, 2.428, 18.183], [7.154, 9.969, 19.179], [4.07, 5.371, 13.504], [2.02, 8.541, 21.958], [9.021, 3.294, 21.978], [9.019, 4.668, 23.447], [2.022, 1.854, 23.498], [5.798, 5.676, 16.511], [5.521, 8.54, 21.958], [0.853, 9.76, 17.617], [3.813, 0.288, 16.483], [7.596, 6.738, 19.649], [3.044, 7.438, 18.132], [8.19, 8.029, 16.257], [3.892, 10.067, 19.442], [7.27, 5.96, 23.073], [3.77, 5.961, 23.072], [5.529, 1.235, 16.653], [9.02, 7.109, 23.493], [5.519, 9.915, 23.425], [7.289, 6.726, 17.713], [2.018, 4.668, 23.447], [5.522, 3.292, 21.979], [5.852, 4.864, 14.547], [7.566, 6.751, 12.747], [4.043, 3.337, 17.69], [0.27, 5.96, 23.071], [9.236, 5.918, 19.886], [3.769, 4.7, 21.493], [0.271, 0.704, 23.061], [2.711, 0.568, 18.195], [5.412, 3.522, 19.847], [9.872, 8.614, 17.013], [0.27, 4.702, 21.492], [5.52, 4.669, 23.447], [7.271, 4.702, 21.492], [2.219, 8.708, 19.518], [0.271, 2.179, 21.683], [9.023, 9.913, 23.426], [2.019, 7.11, 23.491], [4.265, 9.068, 17.734], [3.771, 7.424, 21.676], [0.27, 7.423, 21.675], [9.021, 8.539, 21.958], [4.584, 6.008, 18.149], [6.877, 4.11, 17.3], [2.022, 3.293, 21.978], [9.022, 1.852, 23.5], [7.27, 7.423, 21.675], [7.273, 2.178, 21.684], [5.974, 7.59, 15.662], [8.087, 5.734, 15.562], [3.639, 4.452, 19.352], [5.524, 1.853, 23.5], [2.022, 9.915, 23.426], [3.7, 5.103, 15.605], [8.509, 8.502, 19.767], [3.766, 9.949, 21.473], [3.144, 3.534, 16.188], [7.406, 5.413, 13.938], [8.632, 4.421, 16.764], [5.391, 2.028, 14.087], [4.532, 4.149, 10.401], [9.084, 2.711, 16.865], [1.59, 1.784, 15.166], [9.56, 3.125, 19.481], [7.313, 9.448, 17.317], [1.681, 8.687, 14.517], [10.225, 0.718, 18.315], [0.957, 5.665, 15.78], [1.975, 3.477, 19.849], [1.454, 0.197, 15.942], [3.428, 1.972, 15.329], [1.858, 7.957, 16.755]]}, "structure_after_r2SCAN": {"cell_angstrom": [10.5, 10.5, 29.0], "elements": "Si O O O O Si O Si O O O O O O O O Si O O O O Si Si O Si Si Si Si O O O O O O O O O Si O O O Si Si O O O Si O Si Si Si Si O O Si O O O O O O O Si Si O O Si Si O Si O O O O O O O Hf O O O O O O Hf Hf Hf Hf Hf Hf Hf O O Hf Hf Hf Hf Hf Hf Hf Hf Hf Hf O O O O O Hf O O O Hf O O Hf O O O O O O O O O O O O O Hf O O Hf O O O O O Hf O O O O O Al Al Al Na Na O Al O O Na O Na O O O O", "tags": "0000011001100101111111111000100010000001101111100111010010010100111111102211121211121211122221211111122122122111212211122212221222112222111221121111111111111111", "positions_angstrom": [[9.438, 1.567, 7.636], [3.667, 6.087, 7.795], [10.252, 8.343, 6.015], [7.912, 2.169, 7.788], [0.241, 3.894, 8.917], [9.007, 7.585, 12.847], [7.723, 1.732, 18.723], [0.986, 3.529, 7.543], [6.335, 0.138, 7.55], [5.452, 5.747, 12.069], [5.685, 0.621, 11.745], [3.45, 8.221, 9.318], [4.907, 9.695, 5.658], [1.518, 2.244, 10.898], [9.073, 8.654, 8.514], [0.631, 3.949, 12.802], [0.778, 5.541, 12.526], [6.748, 3.037, 11.447], [0.818, 5.608, 10.891], [7.881, 0.918, 10.307], [4.214, 7.513, 13.705], [6.094, 6.949, 11.138], [8.269, 3.376, 12.056], [2.038, 6.16, 13.277], [10.144, 4.966, 9.966], [6.342, 1.71, 7.905], [2.511, 9.424, 8.728], [1.383, 8.343, 6.218], [9.007, 8.405, 14.247], [2.467, 2.821, 7.666], [5.47, 8.047, 7.598], [5.261, 2.635, 7.089], [8.853, 1.907, 12.463], [9.355, 0.16, 6.855], [1.267, 4.969, 6.869], [10.402, 2.577, 6.78], [9.43, 6.233, 9.255], [3.481, 10.419, 6.07], [10.253, 1.352, 9.029], [1.874, 10.366, 9.836], [5.176, 6.401, 9.806], [2.72, 5.62, 6.548], [4.948, 8.596, 14.609], [9.055, 4.152, 10.875], [5.682, 1.926, 9.387], [5.636, 8.489, 11.511], [1.829, 2.892, 12.4], [7.583, 8.795, 6.27], [6.082, 9.27, 6.735], [6.474, 1.61, 10.737], [6.294, 9.707, 12.313], [8.86, 7.633, 9.803], [2.229, 6.995, 5.785], [10.321, 0.15, 11.29], [9.071, 9.065, 6.926], [2.196, 9.582, 5.5], [1.6, 1.688, 13.43], [1.453, 8.596, 7.824], [3.56, 4.339, 5.882], [7.334, 7.302, 10.119], [3.37, 10.364, 7.71], [9.479, 8.017, 11.288], [4.518, 7.212, 8.607], [3.714, 2.834, 6.569], [7.925, 9.855, 12.257], [8.062, 4.128, 13.415], [8.811, 0.537, 11.606], [9.21, 2.302, 18.264], [3.83, 9.647, 15.066], [0.766, 0.965, 10.246], [3.231, 3.751, 12.465], [3.457, 1.497, 5.639], [0.196, 10.296, 21.459], [3.7, 2.522, 21.668], [9.996, 6.31, 13.139], [6.031, 9.574, 13.879], [2.008, 6.16, 18.909], [7.199, 1.05, 23.048], [10.007, 5.449, 17.437], [7.195, 10.296, 21.461], [5.42, 1.078, 19.38], [5.573, 8.953, 19.855], [1.386, 3.595, 15.903], [5.447, 7.457, 23.479], [0.213, 5.115, 19.26], [3.698, 1.048, 23.047], [5.914, 2.727, 18.238], [7.093, 10.252, 19.122], [3.976, 5.557, 13.528], [1.947, 8.887, 21.944], [8.948, 3.64, 21.964], [8.946, 5.014, 23.433], [1.949, 2.2, 23.483], [5.717, 5.906, 16.546], [5.448, 8.887, 21.944], [0.817, 10.052, 17.589], [3.804, 0.566, 16.446], [7.525, 7.032, 19.651], [3.001, 7.753, 18.108], [8.157, 8.261, 16.243], [3.839, 10.39, 19.424], [7.197, 6.306, 23.058], [3.697, 6.307, 23.058], [5.518, 1.535, 16.681], [8.947, 7.456, 23.479], [5.446, 10.261, 23.411], [7.28, 6.976, 17.698], [1.945, 5.014, 23.432], [5.449, 3.639, 21.964], [5.75, 5.008, 14.6], [7.5, 6.902, 12.723], [4.018, 3.666, 17.684], [0.197, 6.306, 23.057], [9.179, 6.245, 19.866], [3.696, 5.047, 21.478], [0.198, 1.05, 23.047], [2.705, 0.899, 18.149], [5.348, 3.858, 19.854], [9.819, 8.913, 16.987], [0.196, 5.048, 21.477], [5.447, 5.015, 23.432], [7.198, 5.048, 21.478], [2.152, 9.033, 19.469], [0.198, 2.525, 21.668], [8.95, 10.259, 23.412], [1.946, 7.456, 23.477], [4.226, 9.386, 17.712], [3.698, 7.77, 21.662], [0.196, 7.77, 21.66], [8.948, 8.886, 21.944], [4.552, 6.324, 18.193], [6.843, 4.374, 17.332], [1.949, 3.639, 21.964], [8.948, 2.199, 23.486], [7.197, 7.77, 21.661], [7.2, 2.524, 21.669], [5.865, 7.771, 15.681], [7.993, 5.943, 15.518], [3.572, 4.779, 19.349], [5.45, 2.199, 23.486], [1.949, 10.261, 23.412], [3.613, 5.4, 15.642], [8.426, 8.814, 19.751], [3.693, 10.295, 21.459], [3.085, 3.806, 16.196], [7.284, 5.565, 13.916], [8.581, 4.709, 16.754], [5.874, 2.54, 14.632], [4.627, 4.197, 10.542], [9.024, 2.999, 16.818], [1.603, 2.039, 15.12], [9.525, 3.434, 19.417], [7.251, 9.699, 17.264], [1.7, 9.023, 14.47], [10.185, 1.018, 18.261], [0.971, 5.964, 15.761], [1.908, 3.815, 19.832], [1.452, 0.465, 15.918], [3.436, 2.276, 15.328], [1.836, 8.252, 16.714]]}, "run_times": ["melt and quench of 2 cells with the learned potential PET-MAD, 64 runs (160 atoms): 2,497 to 6,176 s each on 4 vCPUs (AMD EPYC, Intel Xeon).", "r²SCAN relaxation, 125 runs (160 atoms): 102 to 936 s each on 16 vCPUs (AMD EPYC, Intel Xeon).", "HSE06 single point, 4 runs (160 atoms): 386 to 855 s each on 16 vCPUs (AMD EPYC, Intel Xeon)."]}